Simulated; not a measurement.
{"formula": "C3H4BrCdN3S", "space_group": "P2_1/c", "property": "orbital make-up of the electronic states", "method": {"name": "r²SCAN+rVV10, with Löwdin's projections of the states", "program": "our DFT code", "known_error": "In our tests on 61 crystals, our DFT code and VASP agreed within 0.05 eV on a centre and 1 point on a share nine times in ten, but another choice of orbitals often changes a share by 10 to 60% of itself, and typically moves a centre by 0.1 eV, or by 0.3 for an early metal's d and 0.7 for a metal's p."}, "notes": ["Our DFT code projects the states on free atoms' orbitals, made orthogonal by Löwdin's method, and our own script averages over energy, so counts and shares are approximate.", "A shell's centre is the mean energy of the middle 80% of its filled states, over all its element's atoms, and its marks are the means around their 10% and 90% points. Its count includes its share of the bonds, so a formally empty shell has one too.", "In our tests against measurement (in arXiv:1505.05245 and arXiv:2007.11150), r²SCAN put the d states of Zn and Cd 1.6 to 3.2 eV too high.", "Energies are from the valence-band top, and states are counted down to −12 eV, or −17 for Cd 4d. A shell may have gaps between its marks, so its centre is a mean and needn't be a level. Weight in a distant band can pull a mark far out, and the centre too.", "The shares of the highest filled and the lowest empty state are means over any states that are degenerate with them. Those within 0.3 eV can differ, since a flatter band nearby can outweigh that state.", "These states are calculated without spin–orbit coupling, which would split Br 4p.", "The remaining notes are on the crystal's structure and ground state.", "Another structure of this formula may hold other molecules, as an isomer does, and then isn't a form of the same compound.", "The gap in r²SCAN+rVV10 is typically 20 to 30% too narrow, by our tests."], "caution": "Some of these results are doubtful; see the notes after them.", "structure": {"cell": {"a": 11.546, "b": 6.899, "c": 9.78, "beta": 115.22}, "sites": [["Cd", "4e", 0.1191, 0.2422, 0.0263], ["C", "4e", 0.1489, 0.6736, 0.7095], ["C", "4e", 0.286, 0.5954, 0.2426], ["C", "4e", 0.3707, 0.6218, 0.9167], ["N", "4e", 0.0917, 0.6874, 0.1098], ["N", "4e", 0.1781, 0.5424, 0.1311], ["N", "4e", 0.2725, 0.7287, 0.7949], ["H", "4e", 0.3333, 0.4788, 0.9227], ["H", "4e", 0.3736, 0.5125, 0.2871], ["H", "4e", 0.3966, 0.6998, 1.0228], ["H", "4e", 0.4538, 0.6087, 0.8923], ["S", "4e", 0.0694, 0.032, 0.2209], ["Br", "4e", 0.3444, 0.1151, 0.0766]], "relaxed_in": "r²SCAN+rVV10", "starting_structure": "a measured one from the Crystallography Open Database"}, "values": {"filled_shells": {"Cd 4d": {"electrons_per_atom": 10.0, "centre_eV": -7.33, "lower_mark_eV": -7.8, "upper_mark_eV": -6.5}, "C 2p": {"electrons_per_atom": 2.6, "centre_eV": -5.8, "lower_mark_eV": -10.0, "upper_mark_eV": -2.3}, "N 2p": {"electrons_per_atom": 3.3, "centre_eV": -5.27, "lower_mark_eV": -10.4, "upper_mark_eV": -1.7}, "H 1s": {"electrons_per_atom": 0.6, "centre_eV": -6.02, "lower_mark_eV": -9.5, "upper_mark_eV": -3.3}, "S 3p": {"electrons_per_atom": 4.5, "centre_eV": -2.04, "lower_mark_eV": -5.6, "upper_mark_eV": -0.3}, "Br 4p": {"electrons_per_atom": 5.7, "centre_eV": -1.24, "lower_mark_eV": -2.6, "upper_mark_eV": -0.7}}, "shares_within_0.3_eV_of_the_valence_band_top_percent": {"S 3p": 51, "N 2p": 23, "C 2p": 10, "Br 4p": 10, "Cd 4d": 2, "the rest": 3}, "shares_within_0.3_eV_of_the_conduction_band_bottom_percent": {"N 2p": 18, "C 2p": 14, "Br 4p": 5, "S 3p": 4, "H 1s": 3, "the rest": 55}, "shares_of_the_highest_filled_state_percent": {"S 3p": 54, "N 2p": 23, "C 2p": 11, "Br 4p": 8, "Cd 4d": 2, "the rest": 2}, "shares_of_the_lowest_empty_state_percent": {"N 2p": 8, "Br 4p": 6, "H 1s": 5, "C 2p": 5, "S 3p": 4, "the rest": 71}}, "ground_state": {"method": "r²SCAN+rVV10", "program": "our DFT code", "energy_above_hull_meV_per_atom": 236, "magnetic_order": "none"}, "notes_on_the_results": {"notes": ["What a shell has below the lowest energy that is counted, as in the 2s bands of N, O and F, is left out, so its count can be short. That limit may run through a band here, so the marks and centres of N 2p may depend on it.", "The rest of the states lies in shells that aren't named, such as most elements' outer s, or in no orbital, as between the atoms. At the conduction-band bottom it is so large that the named shells are a poor description. Most metals' empty p shells aren't projected on, so their neighbours' counts and shares take in part of that weight.", "The remaining notes are on the crystal's structure and ground state.", "Its volume ends 6% smaller than in the measured structure from which it began. The calculation leaves out thermal and zero-point expansion.", "Another structure of this formula, in space group Pbcn, lies 6 meV per atom below the crystal."]}, "run_times": {"this_property": ["Our DFT code, r²SCAN+rVV10 single point with density of states (52 atoms, 36 k-points, 336-point k-mesh for the density of states): 1.8 min on 16 vCPUs (AMD EPYC)."]}}